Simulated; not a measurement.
{"formula": "HgTe", "space_group": "P6_3mc", "property": "band gap", "method": {"name": "HSE06, without phonons or spin–orbit coupling, but for the values that name the coupling", "program": "dft", "known_error": "In our tests HSE06 closed several narrow gaps, of up to 0.3 eV, and an optical one of 0.75 eV. A zero can also be false where the real crystal has a lower symmetry."}, "notes": ["The calculation keeps the crystal's symmetry, so it could miss a gap that needs orbitals or charges to order, or atoms to pair."], "caution": "The crystal's structure or ground state is in some doubt; see the notes after the results.", "structure": {"cell": {"a": 4.606, "c": 7.571}, "sites": [["Hg", "2b", "1/3", "2/3", 0], ["Te", "2b", "1/3", "2/3", 0.3741]], "relaxed_in": "r²SCAN+rVV10", "starting_structure": "a calculated one from the Alexandria database"}, "values": {"band_gap_eV": 0.0, "band_gap_with_spin_orbit_eV": 0.0}, "measured": ["Measured on HgTe (F-43m): band gap 0.0 eV (300 K).", "Measured on HgTe (zincblende, F-43m): band gap 0.0 eV (298 K, zero-gap, direct)."], "ground_state": {"method": "r²SCAN+rVV10", "program": "dft", "energy_above_hull_meV_per_atom": 8, "band_gap_eV": 0.0, "band_gap_with_spin_orbit_eV": 0.0, "magnetic_order": "none"}, "notes_on_the_results": {"notes": ["The bands touch, cross or nearly do, so any gap is under 0.05 eV.", "The band edges aren't followed once the gap has closed, so how far the bands overlap or have crossed is unknown.", "When HSE06 is made self-consistent with spin–orbit coupling, any gap is still under 0.05 eV.", "The remaining notes are on the crystal's structure and ground state.", "The crystal lies 8 meV per atom above another structure of this formula, a measured one (COD 1537778) in space group F-43m.", "The ground state's bands, in r²SCAN+rVV10, touch or overlap only slightly, and that functional can close a real gap."]}, "run_times": {"this_property": ["HSE06 single point (4 atoms, 144 k-points): 13 s on 16 vCPUs (AMD EPYC).", "HSE06+SOC single point with band energies (4 atoms, 144 k-points, bands at 1 k-point): 2.1 min on 16 vCPUs (AMD EPYC).", "Together these used 38 vCPU-minutes."]}}